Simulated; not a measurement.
{"formula": "LaY2MgN", "space_group": "P4/mmm", "property": "plasma frequency and Fermi velocity", "method": {"name": "r²SCAN", "program": "The DFT code and BoltzTraP2 26.3.1", "known_error": "In our tests on 28 metals, its plasma frequencies missed the measured ones by 13% in the median and were mostly too high, most of all in the magnets Fe and FeSn, at 1.7 and 2.6 times the measured."}, "notes": ["BoltzTraP2 interpolated the bands from 165 irreducible k-points. The sums over the Fermi surface are at 300 K, without spin–orbit coupling. The plasma frequency is Drude's, unscreened. All electrons are taken to have one mean free path λ, which isn't calculated. Correlations that make electrons heavier are left out."], "structure": {"cell": {"a": 4.888, "c": 5.186}, "sites": [["La", "1a", 0, 0, 0], ["Y", "2e", 0, 0.5, 0.5], ["Mg", "1c", 0.5, 0.5, 0], ["N", "1b", 0, 0, 0.5]], "relaxed_in": "r²SCAN", "starting_structure": "a calculated one from the Alexandria database"}, "values": {"plasma_frequency_eV": 2.99, "rms_fermi_velocity_1e5_m_per_s": 3.38, "resistivity_times_mean_free_path_1e-16_ohm_m2": 19.5, "lowest_plasma_frequency_eV": 2.83, "highest_plasma_frequency_eV": 3.29, "resistivity_times_mean_free_path_along_best_axis_1e-16_ohm_m2": 15.6, "resistivity_times_mean_free_path_along_worst_axis_1e-16_ohm_m2": 22.2}, "ground_state": {"method": "r²SCAN", "program": "dft", "energy_above_hull_meV_per_atom": 73, "magnetic_order": "none"}, "notes_on_the_results": {"notes": ["The plasma frequency is 2.83 eV in the ab plane and 3.29 along c, with a root mean square of 2.99. On their own k-mesh, these sums have 0.74 states per eV and atom at the Fermi level.", "The resistivity times λ is 22.2 × 10⁻¹⁶ Ω m² in the ab plane and 15.6 along c, with a harmonic mean of 19.5."]}, "run_times": {"this_property": ["r²SCAN single point with band energies, 3 runs (5 atoms, 360 k-points): from 11 s (bands at 70 k-points) to 26 s (bands at 320 k-points) on 4 vCPUs (Intel Xeon), summing to 57 s.", "BoltzTraP2, band interpolation and Boltzmann transport, 2 runs (5 atoms, 5 bands): 3 s (70 irreducible k-points) and 3 s (165 irreducible k-points) on 4 vCPUs (Intel Xeon).", "Together these used 4.2 vCPU-minutes."]}}